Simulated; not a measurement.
{"formula": "Y2Fe", "space_group": "I4/mmm", "property": "plasma frequency and Fermi velocity", "method": {"name": "r²SCAN+rVV10", "program": "The DFT code and BoltzTraP2 26.3.1", "known_error": "In our tests on 28 metals, its plasma frequencies missed the measured ones by 13% in the median and were mostly too high, most of all in the magnets Fe and FeSn, at 1.7 and 2.6 times the measured."}, "notes": ["BoltzTraP2 interpolated the bands from 840 irreducible k-points. The sums over the Fermi surface are at 300 K, without spin–orbit coupling. The plasma frequency is Drude's, unscreened. All electrons are taken to have one mean free path λ, which isn't calculated. Correlations that make electrons heavier are left out.", "These are the figures of the magnetic order that is given, and can change much with that order.", "The remaining notes are on the crystal's structure and ground state.", "r²SCAN puts the magnetic metals Cr, Fe and Co too low in energy beside many of their compounds, so one that has been made can seem unstable, most of all where that element is among its competing phases.", "r²SCAN+rVV10 can give a metal moments that are too large, or that the real one lacks, and can choose the wrong order."], "caution": "The crystal's structure or ground state is in some doubt; see the notes after the results.", "values": {"plasma_frequency_eV": 3.02, "rms_fermi_velocity_1e5_m_per_s": 2.72, "resistivity_times_mean_free_path_1e-16_ohm_m2": 17.0, "lowest_plasma_frequency_eV": 2.54, "highest_plasma_frequency_eV": 3.23, "resistivity_times_mean_free_path_along_best_axis_1e-16_ohm_m2": 15.4, "resistivity_times_mean_free_path_along_worst_axis_1e-16_ohm_m2": 21.4}, "structure": {"cell": {"a": 3.394, "c": 13.058}, "sites": [["Y", "4e", 0, 0, 0.3668], ["Fe", "2a", 0, 0, 0]], "relaxed_in": "r²SCAN+rVV10", "starting_structure": "a calculated one from the Alexandria database"}, "ground_state": {"method": "r²SCAN+rVV10", "program": "dft", "energy_above_hull_meV_per_atom": 178, "magnetic_order": "antiferromagnetic", "kind_of_order_is_decided_in_this_method": false}, "notes_on_the_results": {"notes": ["The plasma frequency is 3.23 eV in the ab plane and 2.54 along c, with a root mean square of 3.02. On their own k-mesh, these sums have 1.18 states per eV and atom at the Fermi level.", "The resistivity times λ is 15.4 × 10⁻¹⁶ Ω m² in the ab plane and 21.4 along c, with a harmonic mean of 17.0.", "The remaining notes are on the crystal's structure and ground state.", "The magnetic order is undecided, since the lowest states are too close to rank with confidence."]}, "run_times": {"this_property": ["r²SCAN+rVV10 single point with band energies, 7 runs (6 atoms, 1,600 k-points, spin-polarised): from 19 s (bands at 144 k-points) to 39 s (bands at 320 k-points) on 16 vCPUs (Intel Xeon), summing to 3.4 min.", "BoltzTraP2, band interpolation and Boltzmann transport, 4 runs (6 atoms, 10 bands): from 5 s (63 irreducible k-points) to 13 s (840 irreducible k-points) on 4 vCPUs (AMD EPYC), summing to 30 s.", "Together these used 56 vCPU-minutes."]}}